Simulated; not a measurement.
{"formula": "SrAg2CuF6", "space_group": "P2_1/c", "property": "magnetic ground state among collinear orders", "method": {"name": "r²SCAN", "program": "dft", "known_error": "On insulators without a U in our tests, it told rightly whether a magnet has a net moment or is an antiferromagnet in 124 of 135, missed measured ordered moments by 0.4 μB on average, and gave an order to 9 of 22 that really have none. Its competing phases and elements may have used any of our builds. Put on one zero, their energies agreed within 0.13 meV per atom in nine of ten, but about one magnetic run in fifty ended in another state."}, "notes": ["The moments are spins alone, and a site's is that within a sphere whose radius is about 0.4 of its atom's shortest bond.", "A label such as F2 counts that element's sites, in the structure's order."], "caution": "Some of these results are doubtful; see the notes after them.", "values": {"magnetic_order": "ferromagnetic", "kind_of_order_is_decided_in_this_method": false, "net_moment_μB_per_formula_unit": 1.0, "magnetisation_T": 0.079, "site_moments_μB": {"Cu": 0.78, "F2": 0.05, "F3": 0.05}, "list_of_orders": [{"order": "spins opposed in none of the Cu–Cu pairs at 5.78 Å, 2/3 at 5.83 Å and half at 6.18 Å", "energy_meV_per_magnetic_atom": -0.1}, {"order": "spins opposed in all of the Cu–Cu pairs at 5.78 Å, none at 5.83 Å and all at 6.18 Å", "energy_meV_per_magnetic_atom": -0.1}, {"order": "spins opposed in all of the Cu–Cu pairs at 5.78 Å, 1/3 at 5.83 Å and half at 6.18 Å", "energy_meV_per_magnetic_atom": -0.1}, {"order": "spins opposed in all of the Cu–Cu pairs at 5.78 Å, 2/3 at 5.83 Å and none at 6.18 Å", "energy_meV_per_magnetic_atom": -0.1}, {"order": "parallel spins", "energy_meV_per_magnetic_atom": 0}]}, "structure": {"cell": {"a": 5.783, "b": 5.82, "c": 10.099, "beta": 120.03}, "sites": [["Ag", "4e", 0.2803, 0.0501, 0.759], ["Sr", "2a", 0, 0, 0], ["Cu", "2d", 0.5, 0, 0.5], ["F", "4e", 0.1259, 0.0695, 0.2616], ["F", "4e", 0.3093, 0.6857, 0.0699], ["F", "4e", 0.3975, 0.2308, 0.07]], "relaxed_in": "r²SCAN", "starting_structure": "a calculated one from the Alexandria database"}, "ground_state": {"method": "r²SCAN", "program": "dft", "energy_above_hull_meV_per_atom": 72}, "notes_on_the_results": {"notes": ["By their coarse meshes of k-points, the list's energies can be several meV off.", "The lowest orders that were compared lie within 1 meV per magnetic atom of each other, so in this method the crystal would order only below about 10 K, if at all, unless other pairs of spins couple more strongly.", "The magnetic order is undecided, since the lowest states are too close to rank with confidence. One of them has opposed spins and no net moment, and the values are for another.", "No state is clearly lower than this one, of those found from nine collinear starts. The list's distances and energies, per Cu, are from rougher runs with fewer k-points, on the structure relaxed from parallel spins. With the full k-points, and relaxed only where that promised a gain, the best other state lies 0.1 meV per Cu lower. That is so slight that parallel spins are shown by convention. The gap depends on the order: in r²SCAN and on the same k-points, another state, with opposed spins and no net moment, has a gap that is 0.08 eV wider. The list leaves out further states, from 0.0 up.", "Without a U, the gap in r²SCAN of a compound with moments on an open d shell can be several times too narrow."]}}